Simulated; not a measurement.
{"material": "amorphous Zn₅₄Mg₂₂Hf₁₆Sn₈ oxide", "family": "amorphous oxide semiconductors", "design": {"base": "Zn", "second": "Hf", "second_percent": 16, "third": "Sn", "third_percent": 8, "fourth": "Mg", "fourth_percent": 22}, "nominal_atomic_percent": {"Hf": 7.14, "Mg": 9.82, "O": 55.36, "Sn": 3.57, "Zn": 24.11}, "method": "One cell of this glass, which learned potentials quenched from the melt and DFT then relaxed. One cell's values scatter about the glass's. Springs kept the hot anions from pairing. So fast a quench leaves more disorder than a real glass has, and the composition may really crystallise or unmix. VASP then calculated the cells in r²SCAN+rVV10 at one k-point, without spin. A cell counts as relaxed if no force is over 0.15 eV/Å. A learned potential proposes how the ions follow a strain or a field, and directions in which it slides are pinned. That can leave one cell's modulus a fifth too high. The moduli are Voigt's averages, an upper bound. Neighbours are counted within 1.32 times the cation's usual distance to its three nearest anions, and their means are over the cations. The mean bond length averages each kind of bond's median. The formation energy is from the elements' crystals and molecules, whose runs had their own cutoff and k-meshes, with no correction. The electrons' responses are plain r²SCAN's. The spectrum is of independent electrons on a finer mesh, with the empty bands raised by HSE06's shift. Tauc's line is fitted where α is 30,000 to 200,000 per cm, and no gap is given where it ends well below the cells' lowest transitions. The index is at 633 nm, from ε∞ in a finite field, with that spectrum's dispersion.", "check_against_measurements": {"summary": "Against measurements on dense films and bulk glasses of oxides and oxynitrides, this method's mean error, and its root-mean-square error in a change, were: density 1% low and 5% (45 cases); Young's modulus 18% low and 21% (29 cases); index 1% high and 3% (34 cases); dielectric constant κ 3% low and 37% (76 cases); Tauc gap 13% low and 23% (31 cases, and 1 with no value). Over amorphous materials of all sorts, they were 1% high and 2% for 50 bond lengths, and 1% high and 13% for 53 coordination numbers. No formation energy or thermal conductivity was compared.", "properties": {"density": {"bar": "met", "least_change_taken_as_resolved": "12%"}, "Young's modulus": {"bar": "missed, with an error in a change of 21% (23% among films), against a bar of 11% and 64% for predicting no change", "least_change_taken_as_resolved": "26%"}, "refractive index": {"bar": "missed, with an error in a change of 4.1% among films, against a bar of 3.5% and 19% for predicting no change", "least_change_taken_as_resolved": "7%"}, "dielectric constant κ": {"bar": "missed, with an error in a change of 37% (45% among films), against a bar of 15% and 90% for predicting no change", "least_change_taken_as_resolved": "57%"}, "mean bond length": {"bar": "missed, with an error in a change of 2.7% among films, against a bar of 2% and 22% for predicting no change", "least_change_taken_as_resolved": "4%"}, "mean coordination number": {"bar": "missed, with an error in a change of 13% (15% among films), against a bar of 10% and 69% for predicting no change", "least_change_taken_as_resolved": "17%"}}}, "atoms_in_the_cell": {"Hf": 7, "Mg": 10, "O": 56, "Sn": 4, "Zn": 24}, "density_g_per_cm3": 6.009, "youngs_modulus_gpa": 116.842, "mean_coordination": 4.844, "mean_bond_length_angstrom": 2.025, "formation_energy_ev_per_atom": -2.273, "static_dielectric_constant": 13.701, "refractive_index": 1.967, "bulk_modulus_gpa": 117.679, "shear_modulus_gpa": 43.777, "electronic_dielectric_constant": 3.73, "hse06_gap_between_levels_at_gamma_ev": 3.318, "failures": [], "structure_from_the_learned_potential": {"cubic_cell_side_angstrom": 10.727, "positions_angstrom": {"Hf": [[4.308, 2.995, 3.003], [9.018, 2.241, 2.591], [7.452, 8.007, 7.697], [5.734, 0.296, 2.38], [9.706, 9.157, 9.808], [0.475, 9.879, 7.069], [1.288, 6.34, 0.089]], "Mg": [[4.868, 5.897, 8.947], [3.873, 5.943, 3.48], [8.143, 9.55, 2.02], [6.245, 3.768, 0.523], [6.633, 5.172, 2.957], [3.957, 6.185, 0.89], [5.113, 0.756, 5.763], [10.648, 1.635, 5.182], [10.234, 1.681, 9.557], [0.288, 3.851, 7.867]], "O": [[4.253, 7.615, 2.485], [0.041, 10.615, 8.905], [5.768, 6.416, 4.414], [10.628, 1.07, 3.2], [6.698, 6.202, 7.848], [9.456, 8.55, 7.629], [7.576, 6.896, 2.203], [10.169, 6.297, 1.136], [9.18, 8.867, 3.614], [1.232, 5.559, 7.653], [0.443, 7.769, 9.525], [0.013, 3.69, 2.392], [9.655, 0.209, 6.154], [9.831, 9.6, 0.994], [6.305, 9.247, 3.211], [2.733, 2.647, 1.1], [8.164, 4.949, 10.16], [5.145, 1.316, 3.925], [3.032, 5.362, 10.052], [0.38, 4.575, 10.078], [5.864, 3.747, 4.158], [4.946, 4.755, 1.925], [8.992, 2.943, 4.545], [2.157, 5.962, 1.887], [2.988, 4.285, 4.006], [3.051, 6.992, 4.938], [0.676, 3.311, 5.929], [7.791, 0.711, 2.627], [1.11, 8.047, 6.453], [9.56, 2.288, 0.559], [1.45, 0.525, 5.973], [4.774, 1.005, 9.383], [4.168, 4.989, 7.072], [1.377, 2.402, 8.872], [8.007, 8.098, 9.737], [7.902, 3.947, 1.91], [10.679, 6.117, 4.213], [3.698, 7.506, 8.118], [6.554, 9.834, 0.692], [7.347, 8.457, 5.788], [9.31, 5.286, 7.124], [2.639, 7.94, 0.28], [2.653, 1.772, 3.76], [9.145, 2.791, 8.244], [3.934, 10.516, 1.581], [5.876, 3.971, 9.3], [7.048, 0.846, 5.995], [3.87, 2.041, 6.691], [8.212, 0.164, 9.131], [4.158, 9.791, 5.419], [1.653, 9.235, 3.407], [5.564, 6.789, 10.66], [2.484, 10.017, 8.046], [5.92, 9.305, 8.104], [5.487, 2.118, 1.386], [6.679, 3.615, 6.747]], "Sn": [[6.332, 10.557, 9.59], [9.637, 4.354, 0.705], [2.736, 6.379, 6.792], [7.777, 4.415, 8.223]], "Zn": [[2.886, 8.919, 1.906], [7.144, 2.611, 5.105], [1.233, 4.945, 3.21], [7.492, 6.634, 0.139], [4.115, 9.201, 7.246], [5.764, 8.112, 1.397], [10.688, 9.906, 2.748], [8.383, 1.185, 7.386], [2.487, 1.237, 7.835], [3.864, 1.308, 0.318], [1.194, 7.664, 4.515], [1.339, 2.143, 2.34], [10.505, 6.847, 7.602], [4.933, 3.149, 7.846], [7.272, 7.696, 4.056], [2.587, 10.68, 4.474], [2.527, 2.949, 5.456], [5.679, 5.095, 5.818], [2.211, 3.601, 10.174], [8.216, 10.07, 5.162], [2.464, 8.669, 9.338], [4.713, 8.29, 4.333], [9.561, 7.007, 2.822], [9.978, 4.574, 5.34]]}}, "structure_relaxed_by_dft": {"cubic_cell_side_angstrom": 10.7, "positions_angstrom": {"Hf": [[4.29, 2.984, 2.996], [8.991, 2.236, 2.581], [7.417, 7.99, 7.681], [5.724, 0.295, 2.378], [9.665, 9.151, 9.785], [0.472, 9.853, 7.053], [1.284, 6.328, 0.076]], "Mg": [[4.848, 5.872, 8.923], [3.869, 5.93, 3.475], [8.114, 9.502, 2.03], [6.208, 3.761, 0.53], [6.621, 5.159, 2.95], [3.942, 6.175, 0.888], [5.106, 0.745, 5.758], [10.629, 1.644, 5.169], [10.245, 1.693, 9.538], [0.28, 3.85, 7.854]], "O": [[4.239, 7.586, 2.48], [0.043, 10.605, 8.887], [5.767, 6.396, 4.405], [10.602, 1.074, 3.192], [6.665, 6.178, 7.803], [9.416, 8.55, 7.611], [7.568, 6.87, 2.197], [10.138, 6.294, 1.106], [9.155, 8.83, 3.617], [1.212, 5.554, 7.658], [0.452, 7.775, 9.492], [0.004, 3.685, 2.384], [9.636, 0.216, 6.131], [9.798, 9.565, 1.004], [6.292, 9.212, 3.198], [2.732, 2.643, 1.087], [8.158, 4.94, 10.123], [5.121, 1.308, 3.924], [3.033, 5.356, 10.013], [0.385, 4.552, 10.046], [5.851, 3.739, 4.151], [4.924, 4.747, 1.926], [8.976, 2.943, 4.531], [2.145, 5.951, 1.881], [2.986, 4.281, 4.007], [3.05, 6.972, 4.932], [0.682, 3.315, 5.919], [7.779, 0.689, 2.647], [1.092, 8.022, 6.43], [9.538, 2.27, 0.559], [1.448, 0.537, 5.962], [4.775, 1.032, 9.339], [4.149, 4.952, 7.058], [1.383, 2.402, 8.837], [7.971, 8.08, 9.711], [7.873, 3.935, 1.9], [10.647, 6.105, 4.203], [3.69, 7.475, 8.093], [6.546, 9.814, 0.69], [7.3, 8.453, 5.778], [9.28, 5.268, 7.101], [2.651, 7.907, 0.275], [2.642, 1.779, 3.744], [9.133, 2.784, 8.238], [3.923, 10.482, 1.569], [5.858, 3.964, 9.29], [7.029, 0.838, 5.987], [3.871, 2.024, 6.672], [8.188, 0.144, 9.107], [4.147, 9.767, 5.393], [1.643, 9.212, 3.4], [5.555, 6.763, 10.631], [2.469, 9.985, 8.018], [5.884, 9.281, 8.087], [5.479, 2.109, 1.383], [6.66, 3.585, 6.743]], "Sn": [[6.306, 10.531, 9.564], [9.614, 4.341, 0.699], [2.721, 6.343, 6.779], [7.754, 4.398, 8.206]], "Zn": [[2.868, 8.889, 1.903], [7.127, 2.604, 5.094], [1.239, 4.918, 3.215], [7.49, 6.613, 0.155], [4.09, 9.167, 7.211], [5.723, 8.103, 1.37], [10.657, 9.887, 2.745], [8.372, 1.178, 7.372], [2.47, 1.229, 7.797], [3.849, 1.294, 0.304], [1.2, 7.648, 4.501], [1.335, 2.141, 2.321], [10.453, 6.841, 7.555], [4.925, 3.112, 7.844], [7.28, 7.67, 4.055], [2.583, 10.661, 4.458], [2.538, 2.958, 5.463], [5.673, 5.08, 5.821], [2.226, 3.596, 10.126], [8.188, 10.058, 5.142], [2.442, 8.63, 9.299], [4.726, 8.27, 4.324], [9.553, 6.985, 2.803], [9.951, 4.569, 5.324]]}}, "run_times": ["melt and quench on the learned potential PET-MAD-S 1.6 (with VASP's single points, to correct its pressure), 6 runs (98 to 101 atoms): 1,991 to 5,201 s each on 16 vCPUs (AMD EPYC, Intel Xeon).", "r²SCAN+rVV10 relaxation in VASP, 6 runs (98 to 101 atoms): 568 to 3,363 s each on 16 vCPUs (AMD EPYC, Intel Xeon).", "r²SCAN response to a field in VASP, 4 runs (98 to 101 atoms): 1,677 to 2,306 s each on 16 vCPUs (AMD EPYC, Intel Xeon).", "r²SCAN+rVV10 force constants in VASP, 4 runs (98 to 101 atoms): 816 to 1,971 s each on 16 vCPUs (AMD EPYC, Intel Xeon).", "r²SCAN+rVV10 elastic constants in VASP, 6 runs (98 to 101 atoms): 1,445 to 4,020 s each on 16 vCPUs (AMD EPYC, Intel Xeon).", "HSE06 levels in VASP, 4 runs (98 to 101 atoms): 159 to 260 s each on 16 vCPUs (AMD EPYC, Intel Xeon).", "r²SCAN optical spectrum in VASP, 4 runs (98 to 101 atoms): 932 to 2,188 s each on 16 vCPUs (AMD EPYC, Intel Xeon)."]}